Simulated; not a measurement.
{"film": "amorphous In–Ga–Zn oxide (In:Ga:Zn = 5:1:3)", "defect": "an oxygen vacancy", "series": "Oxygen vacancies in amorphous In–Ga–Zn oxide (In:Ga:Zn = 5:1:3), from site to site", "method": "Plane-wave PAW DFT in our DFT code, at the one k-point (¼, ¼, ¼) and at the film's own fixed lattice. r²SCAN found the structures, with the middle of a smooth cutoff at 330 eV in the searches and then at 540 eV. HSE06, DD-PBE0 and HISS are single points at those structures, at 510 eV. DD-PBE0 has 1/ε∞ = 0.255 of exact exchange, by the film's calculated ε∞, and HISS is a double range-separated hybrid. An even number of electrons was relaxed without spin, and then tested for a lower magnetic state in r²SCAN, but in the hybrids only at saddles with a narrow gap. \"HSE06, relaxed\" is no single point, but has each structure converged again in HSE06. At each charge DFT relaxed starting structures about the site, and for a full shell that stayed there a learned potential proposed more. The lowest form at the site was taken, which needn't be the lowest in the cell. Where hops were searched, it then settled, step by step, into any lower minimum that it reaches with its electrons kept, either over less than 0.2 eV or, if that minimum is no hop away, by a way no higher than its lowest hop. Values are for the settled form unless they say otherwise. A vacancy lies at that O site of the perfect film which is left over when all O are matched to those by the least movement, so it can move while trapped electrons stay on some of the same metals. An ionised one often settles at another site, and its main level then includes that move. Annealing, which wasn't done, would let an ionised one find lower sites and the glass close up further about it, and so raise its levels. A formation energy has the Fermi level at the conduction edge, counts O from ½O₂ and H from ½H₂ at rest, and has Kumagai and Oba's correction for a charge's images. A level (q/q′) is the Fermi level at which those charges tie. Levels are counted from the same method's conduction edge in the perfect cell, with its atoms at rest, so a negative one is in the gap and a positive one in the band. That edge is at Γ, from a 2×2×2 mesh. Electrons that spread over more than a quarter of the atoms are the band's, and give no value. Atoms' shares and charges, lengths and harmonic wavenumbers are r²SCAN's. A free energy adds the ideal gas and three modes for each atom that comes or goes, and no other change in the film's vibrations or edges. To see whether the glass itself had relaxed, each full shell's form was undone, with any missing O put back in the best of up to 25 holes. A form one hop away wasn't, and may include such a gain. It's the end of one of the lowest few hops, and others may end lower. In, Ga and Zn count as bonded to O within 2.65, 2.35 and 2.5 Å, and to H within 2.45, 2.2 and 2.25. A bond to O is broken or made if it passes that by 0.15 Å on both sides. Coordinates are in Å from the O, the vacant site, the H or the middle of two H.", "film's_making": "The film is modelled by 6 cubic, periodic and stoichiometric cells of 168 atoms, with no surface and no hydrogen of their own. A learned potential cooled each from a melt, at 10 K/ps from 1,900 to 700 K, at no pressure. 2 more of this film's cells were dropped for beginning to crystallise. r²SCAN relaxed the cells to zero pressure, though a cube keeps a shear stress of about 1 GPa, and aged them: it put a vacancy (neutral, and +2) or a proton at each O, or a hydride beside each metal atom, relaxed, undid that and relaxed again, and kept any form that was over 0.04 eV lower with no O–O or metal–metal bond. A wider search can still find lower ones. A sputtered or ALD film isn't made so, and its structure may differ.", "known_errors": "At 34 sites r²SCAN's search was repeated with twice the effort and another seed. Of their 60 forms, 49 kept their energy within 0.05 eV. Seven came out lower, by up to 0.4 eV (about 30% of r²SCAN's gap), and four higher, by up to 0.75. Forms in five compositions were relaxed again in cells eight times as large, in r²SCAN at the lower cutoff and with no new search. Some bare vacancies then gave their electrons to the band, and fell by 0.4 to 1.5 eV (30% of r²SCAN's gap or more), so the small cell can hold forms that a film wouldn't. They were all three neutral ones whose filled level lay within 0.3 eV of the conduction edge, three of 13 from there to 0.7, and seven of nine at +1 within 0.6, but none of 13 deeper forms. With electrons kept at the defect, 39 levels moved by 0.05 eV (root mean square; 4% of that gap), and 81 formation energies by 0.06, but 20 others, in which more than five atoms move over 0.5 Å, by 0.18 (15%). At the same structures, 16 r²SCAN levels differed in VASP by 0.04 eV, and 40 formation energies by 0.07 (root mean squares; 3 and 5% of the gap). From each method's conduction edge, 29 levels lay on average 0.57 eV higher in r²SCAN than in the RPA with G₀W₀'s edge, and 0.40 higher in HSE06 (19 and 14% of G₀W₀'s gap). DD-PBE0's and HISS's differed from the RPA's by 2 and 5% of it (root mean squares), though their gaps are 17% wider. Where the ionised vacancy barely stays at its site, how far it settles depends on the search. ", "lab_check": "We found no measured thermodynamic level or formation energy of this defect in an amorphous film, so those and their trends with composition are unchecked. In crystalline ZnO, each method makes the vacancy deep, with no stable +1 charge, as is observed. Its filled level's depth there was 32% (1.0 eV) less than its absorption peak's energy in HSE06, which misses our bar of 0.8 eV, and 9 to 11% less in DD-PBE0 and HISS. With no bar set, 53 neutral vacancies' filled levels in amorphous InGaZnO₄ were compared with the mean optical depths of states in two sorts of transistor, which were put down to vacancies only by comparison with DFT. On average HSE06's were 17 and 31% too shallow, DD-PBE0's 36 and 13% too deep, and HISS's within 15%. HSE06's gap of amorphous InGaZnO₄ is 21% under measured ones, and DD-PBE0's and HISS's are 8 to 9% over.", "cell": {"atoms": "In40 Ga8 Zn24 O96", "side_Å": 12.89, "film's_density_g/cm³": 6.31}, "site": "cell 1, site 118 (In3Zn), an O that was chosen at random, apart from its cell's others", "that_O_in_the_perfect_film": {"its_metals_(and_how_many_O_each_has)": "Zn at 1.86 Å (4 O), In at 2.17 Å (6 O), In at 2.21 Å (6 O), In at 2.23 Å (6 O)", "Bader_charge_e": -1.28, "electron's_potential_energy_over_the_mean_at_O_eV": -0.16, "atoms_within_3.5_Å_xyz": "O 0.00 0.00 0.00; Zn -1.45 -0.41 -1.08; In -0.57 1.72 1.21; In 0.88 -1.07 1.72; In 1.77 -0.20 -1.34; O 2.62 -0.23 0.60; O 0.07 0.21 -2.72; O 1.10 1.01 2.44; O -1.72 0.47 2.31; O 1.29 -2.25 -1.55; O -0.86 -2.25 2.06; O 0.70 3.09 0.04; O -2.20 -2.31 -0.91; O -2.33 2.60 0.06"}, "cell's_gap_eV": {"r²SCAN": 1.08, "HSE06": 2.11, "DD-PBE0": 2.85, "HISS": 3.04, "HSE06, relaxed": 2.16}, "calculated_static_permittivity_in_the_correction": 14.3, "charges": [{"charge": "+2", "starting_structures": "28, of which 3 went to another place or bonding", "film's_change": {"furthest_move": "O by 0.98 Å", "move_over_0.5_Å": "2 O and 2 Zn", "bonds_broken": "1 In–O and 5 Zn–O", "bonds_made": "2 In–O and 2 Zn–O"}, "atoms_within_3.5_Å_xyz": "In 0.99 -1.17 1.71; In -0.67 1.78 1.35; O -0.88 -1.90 1.17; O 2.48 -0.23 0.47; Zn -2.35 -0.72 -0.74; In 2.05 -0.28 -1.57; O 0.28 0.20 -2.65; O 1.05 0.92 2.37; O -1.70 0.44 2.40; O 0.64 2.93 0.08; O 1.37 -2.25 -1.47; O -2.50 0.76 -1.84", "formation_energy_eV": {"r²SCAN": 3.32, "HSE06": 3.38, "DD-PBE0": 4.04, "HISS": 4.37, "HSE06, relaxed": 3.45}, "of_which_the_images'_correction_in_r²SCAN_eV": 0.4, "a_lower_form_one_hop_away": {"hop": "the vacancy moves", "barrier_in_r²SCAN_eV": 0.3, "formation_energy_eV": {"r²SCAN": 2.3, "HSE06": 2.47, "DD-PBE0": 3.14, "HISS": 3.62, "HSE06, relaxed": 2.54}}}, {"charge": "+1", "starting_structures": "7, of which 4 gave electrons to the conduction band", "trapped_electrons": {"of_the_highest_filled_level": "Zn with 3 O has 24% (and gains 0.32 e), In with 5 O has 10% (and gains 0.22 e)", "closest_of_those_metals": "Zn–In at 3.15 Å, against 3.24 in the perfect film"}, "film's_change": {"furthest_move": "O by 0.58 Å", "move_over_0.5_Å": "1 O and 1 Zn", "bonds_broken": "2 Zn–O", "bonds_made": "1 In–O and 1 Zn–O"}, "trapped_electrons'_Kohn–Sham_level_eV": {"r²SCAN": -0.35, "HSE06": -0.79, "DD-PBE0": -1.47, "HISS": -1.3, "HSE06, relaxed": -0.78}, "formation_energy_eV": {"r²SCAN": 3.79, "HSE06": 3.76, "DD-PBE0": 4.11, "HISS": 4.54, "HSE06, relaxed": 3.8}, "of_which_the_images'_correction_in_r²SCAN_eV": 0.12}, {"charge": "0", "starting_structures": "35, of which 6 gave electrons to the conduction band", "trapped_electrons": {"of_the_highest_filled_level": "Zn with 3 O has 22% (and gains 0.60 e), In with 5 O has 11% (and gains 0.38 e)", "closest_of_those_metals": "Zn–In at 2.79 Å, against 3.24 in the perfect film"}, "film's_change": {"furthest_move": "Zn by 0.52 Å", "move_over_0.5_Å": "1 Zn", "bonds_broken": "1 Zn–O", "bonds_made": "1 In–O and 1 Zn–O"}, "atoms_within_3.5_Å_xyz": "Zn -1.34 -0.31 -0.85; In -0.67 1.59 1.07; In 0.89 -1.11 1.73; In 1.92 -0.25 -1.49; O 2.48 -0.23 0.51; O 0.11 0.21 -2.63; O 1.06 0.99 2.38; O -1.76 0.49 2.38; O 1.30 -2.25 -1.50; O -0.87 -2.20 2.00; O 0.66 3.03 0.00; O -2.15 -2.28 -0.87; O -2.80 0.28 -1.97", "trapped_electrons'_Kohn–Sham_level_eV": {"r²SCAN": -0.25, "HSE06": -0.7, "DD-PBE0": -1.37, "HISS": -1.13, "HSE06, relaxed": -0.76}, "formation_energy_eV": {"r²SCAN": 3.82, "HSE06": 3.64, "DD-PBE0": 3.67, "HISS": 4.2, "HSE06, relaxed": 3.64}}], "level_(+2/0)_from_the_conduction_edge_eV": {"r²SCAN": 0.25, "HSE06": 0.13, "DD-PBE0": -0.18, "HISS": -0.08, "HSE06, relaxed": 0.09}, "that_level_with_the_lower_forms_one_hop_away_eV": {"r²SCAN": 0.76, "HSE06": 0.59, "DD-PBE0": 0.27, "HISS": 0.29, "HSE06, relaxed": 0.55}, "stable_charge_at_the_conduction_edge,_before_any_hop": {"r²SCAN": "+2", "HSE06": "+2", "DD-PBE0": "0", "HISS": "0", "HSE06, relaxed": "+2"}, "those_methods_agree_on_it": false, "levels_with_every_charge_at_the_chosen_site_eV": {"(+2/+1)": {"r²SCAN": 0.47, "HSE06": 0.39, "DD-PBE0": 0.07, "HISS": 0.17, "HSE06, relaxed": 0.35}, "(+1/0)": {"r²SCAN": 0.03, "HSE06": -0.12, "DD-PBE0": -0.44, "HISS": -0.34, "HSE06, relaxed": -0.17}}, "correlation_energy_U_there,_the_second_electron's_level_less_the_first's_eV": {"r²SCAN": -0.44, "HSE06": -0.51, "DD-PBE0": -0.51, "HISS": -0.51, "HSE06, relaxed": -0.52}, "notes": ["At charge +1, in r²SCAN, the highest filled level lies over the conduction edge or within 0.6 eV of it, so in a larger cell the band may take its electrons.", "At charge 0, in r²SCAN, the highest filled level lies over the conduction edge or within 0.3 eV of it, so in a larger cell the band may take its electrons.", "At charge 0, r²SCAN's search found a way under 0.2 eV high on which it gives electrons to the conduction band.", "In DD-PBE0 and HISS, the other charge is the stable one after that hop."], "note_on_the_runs": "A run of rough relaxations has up to four, with the time of all and the steps of the longest.", "run_times": ["rough r²SCAN relaxations of a search, in our DFT code, 28 runs (167 to 168 atoms): 58 to 627 s each on 8 vCPUs (AMD EPYC).", "relaxations with a learned potential, and not DFT, 2 runs (167 atoms): 7 s each on one shared H100.", "r²SCAN relaxation and single point, in our DFT code, 5 runs (167 to 168 atoms): 229 to 340 s each on 8 vCPUs (AMD EPYC).", "single points in HSE06, DD-PBE0, HISS, with the search for lower states, in our DFT code, 3 runs (167 to 168 atoms): 38 to 40 s each on one H200.", "HSE06 relaxation and single point, in our DFT code, 3 runs (167 to 168 atoms): 20 to 23 s each on one H200.", "rough r²SCAN relaxations of a search, in our DFT code, 4 runs (167 atoms): 222 to 328 s each on 4 vCPUs (AMD EPYC, Intel Xeon).", "single points in HSE06, DD-PBE0, HISS, with the search for lower states, in our DFT code (167 atoms): 6,460 s on 16 vCPUs (Intel Xeon).", "HSE06 relaxation and single point, in our DFT code (167 atoms): 2,966 s on 16 vCPUs (Intel Xeon).", "the molecule O₂ in each method, in our DFT code (2 atoms): 43 s on one H200.", "r²SCAN force constants by finite differences, in our DFT code (168 atoms): 284 s on 8 vCPUs (AMD EPYC).", "r²SCAN relaxation and single point, in our DFT code (168 atoms): 18 s on one H200.", "single points in r²SCAN, HSE06, DD-PBE0, HISS, with the search for lower states, in our DFT code (168 atoms): 125 s on one H100.", "single points in HSE06, with the search for lower states, in our DFT code (168 atoms): 44 s on one H200."]}